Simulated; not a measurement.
{"formula": "LuCu4Al", "space_group": "Cmmm", "property": "orbital make-up of the electronic states", "method": {"name": "r²SCAN, with Löwdin's projections of the states", "program": "our DFT code", "known_error": "In our tests on 61 crystals, our DFT code and VASP agreed within 0.05 eV on a centre and 1 point on a share nine times in ten, but another choice of orbitals often changes a share by 10 to 60% of itself, and typically moves a centre by 0.1 eV, or by 0.3 for an early metal's d and 0.7 for a metal's p."}, "notes": ["Our DFT code projects the states on free atoms' orbitals, made orthogonal by Löwdin's method, and our own script averages over energy, so counts and shares are approximate.", "A shell's centre is the mean energy of the middle 80% of its filled states, over all its element's atoms, and its marks are the means around their 10% and 90% points. Its count includes its share of the bonds, so a formally empty shell has one too.", "Energies are from the Fermi level, and states are counted down to −12 eV, or −17 for Lu 5d and Al 3p. A shell may have gaps between its marks, so its centre is a mean and needn't be a level. Weight in a distant band can pull a mark far out, and the centre too.", "Densities of states are of both spins, and are converged to about 5%, except beside narrow peaks and in dips. Those at the Fermi level are averaged over about 0.1 eV, so beside a steep edge they take in its tail.", "The rest of the states lies in shells that aren't named, such as most elements' outer s, or in no orbital, as between the atoms. Most metals' empty p shells aren't projected on, so their neighbours' counts and shares take in part of that weight.", "The d shell of Lu is wide enough to take in part of the neighbours' states, so its weight in the filled states and at the Fermi level can be too high.", "r²SCAN puts Lu's filled 4f levels too high, so their centre is too shallow.", "These states are calculated without spin–orbit coupling, which would split Lu 4f."], "values": {"filled_shells": {"Lu 5d": {"electrons_per_atom": 2.3, "centre_eV": -2.68, "lower_mark_eV": -6.3, "upper_mark_eV": -0.3}, "Lu 4f": {"electrons_per_atom": 14.0, "centre_eV": -5.02, "lower_mark_eV": -5.1, "upper_mark_eV": -4.9}, "Cu 3d": {"electrons_per_atom": 9.7, "centre_eV": -3.35, "lower_mark_eV": -4.5, "upper_mark_eV": -2.3}, "Al 3p": {"electrons_per_atom": 2.8, "centre_eV": -3.31, "lower_mark_eV": -6.4, "upper_mark_eV": -0.4}}, "states_at_the_fermi_level_per_eV_per_atom": 0.45, "mean_states_per_eV_per_atom_in_ranges_from_the_fermi_level": {"−1.5 to 0 eV": 0.45, "−0.3 to 0 eV": 0.48, "0 to 0.3 eV": 0.42, "0 to 1.5 eV": 0.35}, "shares_at_the_fermi_level_percent": {"Lu 5d": 30, "Al 3p": 21, "Cu 3d": 18, "the rest": 31}, "states_at_the_fermi_level_per_eV_per_atom_of_its_element": {"Lu 5d": 0.82, "Lu 4f": 0.002, "Cu 3d": 0.12, "Al 3p": 0.58}}, "structure": {"cell": {"a": 5.009, "b": 8.556, "c": 4.096}, "sites": [["Lu", "2a", 0, 0, 0], ["Cu", "4f", 0.25, 0.25, 0.5], ["Cu", "4i", 0, 0.3325, 0], ["Al", "2c", 0.5, 0, 0.5]], "relaxed_in": "r²SCAN", "starting_structure": "a calculated one, made by putting other elements into a structure from the Materials Project or the Crystallography Open Database and relaxing it with the learned potential PET-OMat"}, "ground_state": {"method": "r²SCAN", "program": "our DFT code", "energy_above_hull_meV_per_atom": 0, "magnetic_order": "none"}, "notes_on_the_results": {"notes": ["Within 1.5 eV of the Fermi level the density of states, per eV and atom and averaged over about 0.1 eV, is highest (0.55) at −0.50 eV. Within 1.5 eV of the Fermi level it is lowest (0.30) at +1.35 eV."]}, "run_times": {"this_property": ["Our DFT code, r²SCAN single point with density of states (6 atoms, 576 k-points, 3,600-point k-mesh for the density of states): 21 s on 16 vCPUs (Intel Xeon)."]}}